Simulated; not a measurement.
{"formula": "Ba2YCrO6", "space_group": "Fm-3m", "property": "refractive index and optical absorption", "method": {"name": "r²SCAN+U by independent particles, moved to HSE06's gap, without excitons, local fields, phonons or spin–orbit coupling", "program": "dft", "known_error": "We have no test on magnets, and in our tests on 54 other crystals with direct gaps over 1.2 eV, it missed the refractive index measured below the gap by 3% on average."}, "notes": ["HSE06 can hold up moments and open a false gap in a compound that is really a metal, as many with one d electron or a mixed valence are.", "The onsets share the error of HSE06's gap. In our tests on 44 magnetic insulators of 3d metals, HSE06 missed the measured gap, mostly an edge of absorption, by 0.7 eV on average, and was usually too wide.", "Coordinates of k are in the reciprocal axes of the conventional cell.", "The remaining notes are on the crystal's structure and ground state.", "r²SCAN+U can choose the wrong magnetic order, or give one to a crystal that really has none."], "caution": "Some of these results are doubtful; see the notes after them.", "structure": {"cell": {"a": 8.223}, "sites": [["Ba", "8c", 0.25, 0.25, 0.25], ["Y", "4a", 0, 0, 0], ["Cr", "4b", 0.5, 0.5, 0.5], ["O", "24e", 0.2713, 0, 0]], "relaxed_in": "r²SCAN+U (U = 1 eV on Cr)", "starting_structure": "a calculated one from the Alexandria database"}, "values": {"refractive_index_at_long_wavelengths": 2.49, "electronic_permittivity": 6.18, "refractive_index_at_589_nm": 1.32, "abbe_number": null, "onset_of_direct_absorption_at_1_per_μm_eV": 1.85, "onset_above_band_gap_eV": 0.0, "onset_of_direct_absorption_at_10_per_μm_eV": 1.86, "direct_absorption_at_589_nm_per_μm": 25, "efficiency_of_an_ideal_solar_cell_0.5_μm_thick_by_direct_absorption_percent": 25.9}, "ground_state": {"method": "r²SCAN+U", "program": "dft", "energy_above_hull_meV_per_atom": 96, "magnetic_order": "ferromagnetic"}, "notes_on_the_results": {"notes": ["Every transition is moved up by 1.18 eV, which makes the least direct gap 1.85 eV, as in HSE06. That is also its band gap.", "The transition across r²SCAN+U's least direct gap, at a point near k = (0.48, 0.26, 0.26), is weak: its Kane energy 2|p|²/m is 0.10 eV, as a mean over polarisations. No transition at that point up to 3.0 eV higher has a mean Kane energy of 1 eV. But absorption is strong just above that gap, so the transition across the least direct gap doesn't describe the edge.", "Up to 9 eV, the mean ε₂, smoothed by 0.1 eV, has 5 peaks, of which the lowest in energy and the most prominent are 8.3 at 2.0 eV, 4.7 at 3.3 eV, 4.0 at 6.2 eV and 6.8 at 8.3 eV.", "Light of 589 nm lies above the direct gap, so the index there is the real part of a complex one, which we haven't tested and which can change fast with the wavelength. The mean index doesn't rise from 656 nm to 486, where it is 4.29 and 2.54, so it has no Abbe number.", "Sunlight (AM1.5G) offers 18.2 mA/cm² above the band gap of 1.85 eV, of which a film 500 nm thick on a mirror, with no reflection at its front, absorbs 18.2. With only the radiative loss of a perfect absorber with that gap, a film's efficiency would be 25.9%. That is as uncertain as the absorption near the edge.", "The shift exceeds the gap that it corrects, so the strength of the absorption near the edge is uncertain. Where that absorption is strong, the index is uncertain too, even at long wavelengths. In a magnet one shift for all transitions is crude, and those within an ion's own shell, which colour many such crystals, are missing. Its magnetic order, with its orbitals, has less symmetry than the given structure, and so adds to any difference between polarisations. Domains, or warmth, would average that part out.", "The order of its spins splits polarisations that the given structure makes alike, so the spread of the onsets is unsure, and the birefringence may owe something to that order.", "The remaining notes are on the crystal's structure and ground state.", "In our tests on oxides of tetravalent or pentavalent Cr, so narrow a gap in r²SCAN with a U was typically a quarter of HSE06's. So it may be several times too narrow, though the only one that we could set against measurement was too wide."]}, "run_times": {"this_property": ["HSE06 single point with band energies (10 atoms, 4×4×4 k-mesh, bands at 1 k-point, spin-polarised): 19 s on 16 vCPUs (AMD EPYC).", "r²SCAN+U single point with independent-particle optics (10 atoms, 8×8×8 k-mesh, 92 bands, k·p interpolation between the k-points, spin-polarised): 1.8 min on 4 vCPUs (AMD EPYC).", "r²SCAN+U single point with independent-particle optics (10 atoms, 8×8×8 k-mesh, 1 k-point for the optics, 34 empty bands, spin-polarised): 56 s on 4 vCPUs (AMD EPYC).", "Together these used 16 vCPU-minutes."]}}